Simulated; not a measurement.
{"formula": "RbLiYCl5", "space_group": "C2/c", "property": "effective masses", "method": {"name": "r²SCAN+rVV10 without spin–orbit coupling or phonons, as the bare bands' conductivity masses, averaged over each edge's carriers at 300 K", "program": "The DFT code and BoltzTraP2 26.3.1", "known_error": "We have no test on bands as narrow as its holes', whose masses depend strongly on the functional, and whose real carriers often hop as small polarons, while in our tests the electrons' masses of 12 semiconductors were 8% off HSE06's."}, "notes": ["A carrier's mass is the harmonic mean over directions.", "The distance to the next band is the least at one k-point, among the states within 0.1 eV of the edge.", "The remaining notes are on the crystal's structure and ground state.", "The gap of a halide in r²SCAN+rVV10 is typically 25 to 35% too narrow, by our tests."], "structure": {"cell": {"a": 8.616, "b": 11.894, "c": 9.748, "beta": 111.02}, "sites": [["Rb", "4e", 0, 0.3522, 0.25], ["Li", "4e", 0, 0.6877, 0.25], ["Y", "4a", 0, 0, 0], ["Cl", "4e", 0, 0.0826, 0.25], ["Cl", "8f", 0.1088, 0.1997, 0.6079], ["Cl", "8f", 0.1918, 0.4295, 0.9369]], "relaxed_in": "r²SCAN+rVV10", "starting_structure": "a calculated one from the Alexandria database"}, "values": {"electron_mass_mₑ": 1.9, "electron_masses_by_direction_mₑ": {"at 3° from c": 0.74, "at 3° from the normal to the bc plane": 6.4, "along b": 26}, "electron_density_of_states_mass_mₑ": 3.3, "effective_density_of_conduction_states_at_300_K_per_cm3": 1.5e+20, "conduction_bottom_at": "Γ", "distance_to_the_next_conduction_band_eV": 0.13, "hole_mass_mₑ": 7.1, "hole_masses_by_direction_mₑ": {"along b": 5.0, "at 3° from the normal to the bc plane": 5.7, "at 3° from c": 19}, "hole_density_of_states_mass_mₑ": 8.0, "effective_density_of_valence_states_at_300_K_per_cm3": 5.7e+20, "valence_top_at": "Γ", "distance_to_the_next_valence_band_eV": 0.0}, "ground_state": {"method": "r²SCAN+rVV10", "program": "dft", "energy_above_hull_meV_per_atom": 40, "magnetic_order": "none"}, "run_times": {"this_property": ["r²SCAN+rVV10 single point with band energies, 5 runs (16 atoms, 3×3×3 k-mesh): from 11 s (bands at 39 k-points) to 29 s (bands at 320 k-points) on 16 vCPUs, summing to 94 s.", "r²SCAN+rVV10 single point with band energies (16 atoms, 3×3×3 k-mesh, bands at 1 k-point): 11 s on 4 vCPUs (Intel Xeon).", "BoltzTraP2, band interpolation and Boltzmann transport (16 atoms, 14 bands, 526 irreducible k-points): 9 s on 4 vCPUs (AMD EPYC).", "Together these used 26 vCPU-minutes."]}}